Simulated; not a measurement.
{"material": "amorphous Fe₇₆B₁₆Ta₈", "nominal_atomic_percent": {"B": 16.0, "Fe": 76.0, "Ta": 8.0}, "how_its_cells_were_made": "The learned potential PET-OMat-S 1.0 cooled 4 melts of about 100 atoms (starting temperature 3400 to 4200 K) at 95 to 120 K/ps, with its pressure corrected to DFT's, to 45% of their starting temperature, and then to 300 K in a few ps. VASP, in r²SCAN at one k-point, with collinear spin from a ferromagnetic start, then relaxed each glass's atoms and volume at 0 K. So fast a quench leaves more disorder than a real glass has, and the composition may really crystallise or unmix.", "cell": "Number 2 of 4. One cell's values scatter about the glass's.", "atoms_in_the_cell": {"B": 16, "Fe": 76, "Ta": 8}, "structure": {"method": "A learned potential's quench, relaxed in r²SCAN by VASP.", "cubic_cell_side_angstrom": 10.406, "positions_angstrom": {"B": [[9.45, 7.46, 3.23], [0.86, 6.77, 5.62], [1.39, 4.24, 3.71], [9.11, 2.34, 9.51], [0.26, 1.7, 8.91], [8.51, 4.82, 7.42], [8.48, 7.9, 7.51], [6.59, 1.87, 1.43], [6.07, 4.48, 3.94], [1.55, 3.84, 7.02], [2.92, 7.15, 1.64], [7.89, 4.76, 1.34], [3.64, 6.41, 6.79], [7.84, 7.69, 2.74], [3.59, 10.22, 1.03], [0.13, 9.05, 0.49]], "Fe": [[2.47, 7.95, 6.11], [6.92, 8.99, 6.61], [6.77, 2.33, 9.47], [0.42, 5.35, 10.27], [4.97, 7.94, 7.69], [2.16, 1.88, 7.76], [5.85, 2.95, 5.56], [2.48, 5.43, 5.24], [6.99, 7.61, 9.14], [4.45, 5.81, 8.58], [1.38, 10.13, 2.19], [7.7, 3.26, 3.2], [6.26, 4.1, 7.79], [3.66, 10.13, 9.21], [2.48, 6.4, 10.17], [9.35, 9.32, 2.14], [3.79, 3.71, 4.06], [0.0, 3.83, 8.33], [0.03, 2.0, 6.72], [6.47, 5.41, 10.01], [8.51, 4.4, 9.62], [7.8, 0.47, 0.38], [1.74, 10.15, 6.64], [8.2, 9.14, 4.27], [4.62, 7.81, 5.2], [6.52, 6.36, 1.8], [2.84, 9.81, 4.56], [9.98, 4.38, 2.05], [8.25, 2.82, 7.36], [1.76, 2.88, 5.22], [3.77, 1.64, 5.6], [9.33, 6.33, 8.42], [8.53, 0.7, 8.39], [5.51, 2.18, 3.22], [3.51, 3.33, 1.58], [4.59, 3.66, 9.68], [2.0, 5.21, 2.01], [2.71, 8.09, 8.41], [0.34, 8.57, 4.48], [7.46, 0.55, 2.78], [2.29, 7.4, 3.76], [2.29, 3.99, 9.2], [4.55, 1.84, 8.18], [2.23, 8.86, 0.36], [9.0, 7.08, 5.58], [4.26, 5.47, 0.77], [6.43, 1.04, 7.02], [7.01, 6.37, 7.13], [0.59, 7.59, 9.57], [10.31, 4.88, 6.15], [3.71, 8.88, 2.62], [1.39, 2.57, 2.51], [0.81, 10.06, 8.82], [9.88, 3.33, 4.33], [4.82, 1.58, 0.41], [0.25, 5.92, 3.91], [9.62, 1.58, 2.51], [7.73, 4.52, 5.46], [0.29, 7.89, 7.24], [5.94, 3.89, 1.53], [10.18, 0.69, 0.33], [3.67, 3.94, 6.94], [5.52, 10.3, 1.71], [6.74, 6.75, 4.52], [3.37, 1.12, 2.82], [0.37, 3.05, 0.29], [7.17, 8.71, 0.96], [0.79, 7.41, 1.86], [8.34, 5.6, 3.29], [4.27, 10.03, 6.86], [5.98, 8.43, 3.04], [5.16, 5.37, 5.76], [1.68, 5.91, 7.75], [8.93, 8.97, 9.33], [6.11, 10.02, 9.05], [8.35, 2.78, 0.96]], "Ta": [[0.57, 0.74, 4.41], [2.28, 1.48, 0.01], [4.44, 6.11, 3.17], [8.91, 6.83, 0.73], [8.11, 1.49, 5.07], [9.45, 9.83, 6.52], [5.48, 10.35, 4.53], [4.75, 7.95, 0.27]]}}, "density": {"method": "The volume that VASP's r²SCAN gave after the learned potential's quench.", "known_error": "Against 31 measured amorphous metals it was 3% high on average, and its root-mean-square error in a change was 9%.", "g_per_cm3": 8.64}}